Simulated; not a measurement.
{"formula": "NbV2Al", "space_group": "P4/mmm", "property": "orbital make-up of the electronic states", "method": {"name": "r²SCAN, with Löwdin's projections of the states", "program": "our DFT code", "known_error": "In our tests on 61 crystals, our DFT code and VASP agreed within 0.05 eV on a centre and 1 point on a share nine times in ten, but another choice of orbitals often changes a share by 10 to 60% of itself, and typically moves a centre by 0.1 eV, or by 0.3 for an early metal's d and 0.7 for a metal's p."}, "notes": ["Our DFT code projects the states on free atoms' orbitals, made orthogonal by Löwdin's method, and our own script averages over energy, so counts and shares are approximate.", "A shell's centre is the mean energy of the middle 80% of its filled states, over all its element's atoms, and its marks are the means around their 10% and 90% points. Its count includes its share of the bonds, so a formally empty shell has one too.", "Energies are from the Fermi level, and states are counted down to −17 eV. A shell may have gaps between its marks, so its centre is a mean and needn't be a level. Weight in a distant band can pull a mark far out, and the centre too.", "Densities of states are of both spins, and are converged to about 5%, except beside narrow peaks and in dips. Those at the Fermi level are averaged over about 0.1 eV, so beside a steep edge they take in its tail.", "The rest of the states lies in shells that aren't named, such as most elements' outer s, or in no orbital, as between the atoms. Most metals' empty p shells aren't projected on, so their neighbours' counts and shares take in part of that weight.", "The remaining notes are on the crystal's structure and ground state.", "r²SCAN can give a metal moments that are too large, or that the real one lacks, and can choose the wrong order.", "r²SCAN's large moments on V made several metals' volumes over 5% too large in our tests."], "structure": {"cell": {"a": 4.342, "c": 3.293}, "sites": [["Nb", "1a", 0, 0, 0], ["V", "2e", 0, 0.5, 0.5], ["Al", "1c", 0.5, 0.5, 0]], "relaxed_in": "r²SCAN", "starting_structure": "a calculated one from the Alexandria database"}, "values": {"filled_shells": {"Nb 4d": {"electrons_per_atom": 4.4, "centre_eV": -2.14, "lower_mark_eV": -4.0, "upper_mark_eV": -0.8}, "V 3d": {"electrons_per_atom": 3.9, "centre_eV": -1.73, "lower_mark_eV": -3.4, "upper_mark_eV": -0.6}, "Al 3p": {"electrons_per_atom": 2.5, "centre_eV": -2.73, "lower_mark_eV": -5.1, "upper_mark_eV": -0.8}}, "states_at_the_fermi_level_per_eV_per_atom": 0.24, "mean_states_per_eV_per_atom_in_ranges_from_the_fermi_level": {"−1.5 to 0 eV": 0.96, "−0.3 to 0 eV": 0.26, "0 to 0.3 eV": 0.31, "0 to 1.5 eV": 0.85}, "shares_at_the_fermi_level_percent": {"V 3d": 44, "Nb 4d": 38, "Al 3p": 2, "the rest": 15}, "states_at_the_fermi_level_per_eV_per_atom_of_its_element": {"Nb 4d": 0.36, "V 3d": 0.21, "Al 3p": 0.02}}, "ground_state": {"method": "r²SCAN", "program": "our DFT code", "energy_above_hull_meV_per_atom": 76, "magnetic_order": "antiferromagnetic"}, "notes_on_the_results": {"notes": ["Within 1.5 eV of the Fermi level the density of states, per eV and atom and averaged over about 0.1 eV, is highest (1.66) at +1.20 eV. Within 1.5 eV of the Fermi level it is lowest (0.24) at the Fermi level.", "The remaining notes are on the crystal's structure and ground state.", "The crystal lies 76 meV per atom above another structure of this formula, one built by analogy with a form of Mn₂NbAl, in space group Fm-3m."]}, "run_times": {"this_property": ["Our DFT code, r²SCAN single point with density of states (8 atoms, 384 k-points, 2,250-point k-mesh for the density of states, spin-polarised): 16 s on 16 vCPUs (AMD EPYC)."]}}